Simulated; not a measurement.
{"formula": "V2Rh3", "space_group": "Immm", "property": "orbital make-up of the electronic states", "method": {"name": "r²SCAN, with Löwdin's projections of the states", "program": "our DFT code", "known_error": "In our tests on 61 crystals, our DFT code and VASP agreed within 0.05 eV on a centre and 1 point on a share nine times in ten, but another choice of orbitals often changes a share by 10 to 60% of itself, and typically moves a centre by 0.1 eV, or by 0.3 for an early metal's d and 0.7 for a metal's p."}, "notes": ["Our DFT code projects the states on free atoms' orbitals, made orthogonal by Löwdin's method, and our own script averages over energy, so counts and shares are approximate.", "A shell's centre is the mean energy of the middle 80% of its filled states, over all its element's atoms, and its marks are the means around their 10% and 90% points. Its count includes its share of the bonds, so a formally empty shell has one too.", "Energies are from the Fermi level, and states are counted down to −12 eV, or −17 for V 3d. A shell may have gaps between its marks, so its centre is a mean and needn't be a level. Weight in a distant band can pull a mark far out, and the centre too.", "Densities of states are of both spins, and are converged to about 5%, except beside narrow peaks and in dips. Those at the Fermi level are averaged over about 0.1 eV, so beside a steep edge they take in its tail.", "The rest of the states lies in shells that aren't named, such as most elements' outer s, or in no orbital, as between the atoms. Most metals' empty p shells aren't projected on, so their neighbours' counts and shares take in part of that weight."], "structure": {"cell": {"a": 2.728, "b": 3.556, "c": 13.955}, "sites": [["V", "4i", 0, 0, 0.3945], ["Rh", "2a", 0, 0, 0], ["Rh", "4i", 0, 0, 0.1932]], "relaxed_in": "r²SCAN", "starting_structure": "a calculated one from the Alexandria database"}, "values": {"filled_shells": {"V 3d": {"electrons_per_atom": 3.8, "centre_eV": -2.16, "lower_mark_eV": -4.8, "upper_mark_eV": -0.3}, "Rh 4d": {"electrons_per_atom": 8.2, "centre_eV": -3.17, "lower_mark_eV": -5.1, "upper_mark_eV": -1.0}}, "states_at_the_fermi_level_per_eV_per_atom": 0.94, "mean_states_per_eV_per_atom_in_ranges_from_the_fermi_level": {"−1.5 to 0 eV": 1.08, "−0.3 to 0 eV": 0.98, "0 to 0.3 eV": 1.0, "0 to 1.5 eV": 1.15}, "shares_at_the_fermi_level_percent": {"V 3d": 57, "Rh 4d": 32, "the rest": 11}, "states_at_the_fermi_level_per_eV_per_atom_of_its_element": {"V 3d": 1.35, "Rh 4d": 0.51}}, "ground_state": {"method": "r²SCAN", "program": "our DFT code", "energy_above_hull_meV_per_atom": 52, "magnetic_order": "none"}, "notes_on_the_results": {"notes": ["Within 1.5 eV of the Fermi level the density of states, per eV and atom and averaged over about 0.1 eV, is highest (1.73) at the upper end of that range. Within 1.5 eV of the Fermi level it is lowest (0.94) at −0.65 eV."]}, "run_times": {"this_property": ["Our DFT code, r²SCAN single point with density of states (5 atoms, 13×13×13 k-mesh, 24×24×24 k-mesh for the density of states): 28 s on 16 vCPUs (AMD EPYC)."]}}